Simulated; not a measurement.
{"property": "core-level binding energies and their shifts (XPS)", "surface": "bare Cu₂O(111)", "species": "EtSH (ethanethiol), adsorbed whole. Its S is bonded to 1 Cu of the surface.", "structure_from": "r²SCAN+rVV10 in our DFT code relaxed it, after a search with a learned potential. It's the lowest structure found in which the adsorbate stays whole, and its reactions, which may lead lower, weren't searched for. In that functional it lies at -1.65 eV from the clean slab and the free adsorbate.", "series": ["Core levels after adsorption of H2S and the thiols, RSH, on bare Cu₂O(111), changing the group R", "Core levels after adsorption of ethyl compounds, EtX, on bare Cu₂O(111), changing the head group X", "Core levels after adsorption of EtSH on bare oxides, changing the oxide"], "slab": "The slab was cut from the bulk crystal, with 4 trilayers, of which the lowest 2 are held. Its back is bare and relaxed. Here its cell has 32 O, 64 Cu, 2 C, S and 6 H in all, on 1.24 nm², which makes 0.81 of the added species per nm². This is the stoichiometric face, whose singly bonded Cu have sunk sideways, 1.6 Å from their sites, and move easily. A face without them may be more stable, and wasn't tried. The clean face is metastable, as a rearranged form of a slab of 96 atoms lies about 0.1 eV lower in r²SCAN+rVV10.", "definition": "A binding energy is the energy that takes one electron out of that atom's core shell, with the other electrons relaxed and the nuclei held, as in the main line of an X-ray photoelectron spectrum (XPS). It counts from the clean face's vacuum level, with the substrate's own lines held where they are on the clean face, as spectra are aligned in practice. A measured spectrum counts from the sample's Fermi level, and so lies several eV lower, so it's the distances between the lines here, the substrate's included, that compare with one. A shift is this line less the other, so that a positive one is a higher binding energy. Its initial-state part is the change in the depth of the shell's Kohn–Sham level without a hole, and its final-state part is the rest, which is negative where the hole is better screened. Satellites, multiplets and vibrations are left out.", "method": "Plane-wave PAW DFT in VASP 6.6.1, in r²SCAN, HSE06 and PBEsol, all on that one structure, with a cutoff of 450 eV, real-space projectors, Gaussian smearing of 0.05 eV, the Γ point, and the Coulomb kernel cut off across the vacuum. The PAW files are O, Cu, C, S_GW and H. Each energy is the difference of two self-consistent total energies, with and without the hole (ΔSCF). The hole is spherical and has no spin, and the rest of the core is frozen. The runs have no spin. The electron leaves the slab. Our own classical correction turns the thin slab, with a hole in every cell, into a thick solid with one hole. It treats the hole as a charge in a layered dielectric (after Komsa and Pasquarello, Phys. Rev. Lett. 110, 095505, 2013), whose permittivity is the slab's own answer to a field in r²SCAN. With a hole the bands' fillings are held, with few or no empty bands, so VASP's warnings of too few bands and of their order are expected. The energy is minimised until a step gains under 3 meV, or for at most 16 steps (twice, if those still gain over 30), in PBEsol from the ground state's orbitals, and then in each other functional from the last one's. That aims at the state which grows out of the ground state, though where the hole pulls an empty level down, electrons can drift into it. Charges are Bader's, from critic2, and count the hole's own. They're only a rough guide to a shift, since a hole makes its atom's basin swell, and the border between two atoms of one element moves easily. So a species' gain of Bader electrons overstates what the hole draws from the slab, most of all where its atom is bonded to the surface. A bond here is a distance within about 0.4 Å of the sum of two covalent radii.", "scale": "The calculation gives only differences, so each functional is made to match one measured line of each element, which no shift depends on: S 2p3/2 at 170.2 eV in H2S gas (as given by Jolly, 1980); C 1s at 290.84 eV in CH4 gas (as given by Wang and Chong, 2025); Cu 2p3/2 at 932.7 eV from the Fermi level in copper (as given by the X-Ray Data Booklet), with HSE06 made to match r²SCAN on Cu(hfac)(vtms) gas instead; O 1s at 539.9 eV in H2O gas (as given by Ozaki et al., 2016). ", "known_errors": "Our lab check was on OH, water and small molecules on oxides, half of them on TiO₂. r²SCAN missed 14 measured shifts between two lines of one element in one sample by 0.30 eV on average, or 11% of their mean size (HSE06 by 0.31 eV and PBEsol by 0.29 eV), and by 1.1 at most, and had the right sign in 14 of the 14 of 0.2 eV or more. It missed 4 distances between lines of unlike elements by 0.34 eV on average, or 0.16% (HSE06 by 0.26 eV and PBEsol by 0.53 eV), and by 0.5 at most. That met our own marks. It had no case like this one, with such a species on this sort of substrate, so these values' errors may be larger. A transition metal's own line in a compound is less sure: r²SCAN missed 6 measured shifts of Ti, Cr, Fe and Co between gases by 0.45 eV on average, or 18% (HSE06 by 0.30 eV). The scale of Cu is set in a metallic crystal, and carries over to other materials less well. On such scales r²SCAN's binding energies of gases were off from measurements by -0.1 to +0.1 eV for Sn, -1.2 to -0.3 eV for Ti, -1.1 to -0.3 eV for Cr, +0.3 to +0.4 eV for Fe and +0.2 to +0.9 eV for Co (at most 0.3%), and no other element was tested. A distance between such a line and another element's has that error too, and shifts between like compounds should be surer. On the molecules by which we chose the PAW files, r²SCAN's shifts differed on average from those of all-electron PySCF, whose whole core relaxes, by 0.29 eV for S (6%; 6 molecules; 0.05 eV in the final-state part alone), 0.05 eV for C (1%; 10 molecules; 0.03 eV in the final-state part alone), 0.09 eV for Cu (16%; 3 molecules; 0.10 eV in the final-state part alone) and 0.03 eV for O (2%; 8 molecules; 0.05 eV in the final-state part alone). In tests on a few insulators and semiconductors, a line moved by 0.03 eV on average and 0.16 at most with the holes twice as far apart, at the same coverage (21 holes, in PBEsol); by 0.03 eV on average and 0.10 at most with a thicker slab (9 holes, in PBEsol); by 0.01 eV on average and 0.08 at most with a finer k-mesh (15 holes, in PBEsol); by 0.03 eV on average and 0.13 at most with a cutoff of 600 eV and exact projectors (9 holes, in r²SCAN). Between our thin slabs of one compound, the distance of the substrate's own lines from each other varies by up to about 0.4 eV (0.7 in SrTiO₃). No shift of a surface species from a free molecule was checked against measurements, and such a one also has the error of the face's vacuum level. The lines are for this coverage, and include the field of the species in the other cells. In three PBEsol tests outside metals, a quarter of the coverage moved a line by 0.14 to 0.37 eV, or 14 to 27% of the species' change to the vacuum level. A line also depends on its structure: bonds 0.02 Å shorter moved one molecule's Hf 4f by 0.22 eV.", "substrate": {"about": "Its own lines are of a hole on one atom near the clean slab's middle, which is only 4 Å under its outermost atoms, moved by their initial-state shifts to the mean of that element's atoms there.", "binding_energy_eV": {"Cu 2p3/2": {"r²SCAN": 937.39, "HSE06": 937.46, "PBEsol": 937.4}, "O 1s": {"r²SCAN": 535.73, "HSE06": 535.67, "PBEsol": 536.01}}, "standard_deviation_of_those_atoms'_levels_in_r²SCAN_eV": {"Cu": 0.1, "O": 0.0}, "electronic_permittivity_in_the_slab's_middle_in_r²SCAN": 9.9, "change_of_the_vacuum_level_from_the_clean_face's_in_r²SCAN_eV": -0.95}, "lines": [{"line": "S 2p3/2", "atom": "S1", "which_is": "S in EtSH, bonded to H and C, and to Cu of the surface", "atoms_like_it_with_itself": 1, "bond_lengths_ang": {"H": [1.35], "C": [1.84], "surface Cu": [2.15]}, "height_over_the_clean_face's_outermost_heavy_atom_ang": 1.5, "doubt": "Its energy was slow to settle, probably as electrons drifted into a level that the hole pulls down. So every functional's value may include some or all of that transfer, and a measured line may be split, or lie higher. ", "binding_energy_eV": {"r²SCAN": 169.39, "HSE06": 169.53, "PBEsol": 169.35}, "shifts": [{"from": "free EtSH's S bonded to H and C", "eV": {"r²SCAN": 0.22, "HSE06": 0.34, "PBEsol": 0.14}, "initial-state_part_in_r²SCAN_eV": 2.47, "final-state_part_in_r²SCAN_eV": -2.25}], "in_r²SCAN": {"bader_charge_without_and_with_the_hole_e": [0.01, -0.11], "species'_gain_of_bader_electrons_with_the_hole": 0.41, "correction_for_the_hole's_images_already_included_eV": 2.53}}, {"line": "C 1s", "atom": "C2", "which_is": "C in EtSH, bonded to 2 H, C and S", "atoms_like_it_with_itself": 1, "bond_lengths_ang": {"H": [1.09, 1.09], "C": [1.52], "S": [1.84]}, "height_over_the_clean_face's_outermost_heavy_atom_ang": 2.6, "doubt": "Its energy was slow to settle, probably as electrons drifted into a level that the hole pulls down. So every functional's value may include some or all of that transfer, and a measured line may be split, or lie higher. ", "binding_energy_eV": {"r²SCAN": 290.87, "HSE06": 291.07, "PBEsol": 290.86}, "shifts": [{"from": "free EtSH's C bonded to 2 H, C and S", "eV": {"r²SCAN": -0.67, "HSE06": -0.48, "PBEsol": -0.73}, "initial-state_part_in_r²SCAN_eV": 1.29, "final-state_part_in_r²SCAN_eV": -1.96}], "in_r²SCAN": {"bader_charge_without_and_with_the_hole_e": [-0.11, -1.09], "species'_gain_of_bader_electrons_with_the_hole": 0.34, "correction_for_the_hole's_images_already_included_eV": 2.7}}, {"line": "C 1s", "atom": "C3", "which_is": "C in EtSH, bonded to 3 H and C", "atoms_like_it_with_itself": 1, "bond_lengths_ang": {"H": [1.09, 1.09, 1.09], "C": [1.52]}, "height_over_the_clean_face's_outermost_heavy_atom_ang": 2.6, "binding_energy_eV": {"r²SCAN": 290.46, "HSE06": 290.55, "PBEsol": 290.39}, "shifts": [{"from": "free EtSH's C bonded to 3 H and C", "eV": {"r²SCAN": -0.45, "HSE06": -0.35, "PBEsol": -0.53}, "initial-state_part_in_r²SCAN_eV": 1.17, "final-state_part_in_r²SCAN_eV": -1.62}], "in_r²SCAN": {"bader_charge_without_and_with_the_hole_e": [-0.06, -1.11], "species'_gain_of_bader_electrons_with_the_hole": 0.19, "correction_for_the_hole's_images_already_included_eV": 2.78}}, {"line": "Cu 2p3/2", "atom": "Cu4", "which_is": "surface Cu bonded to O, and to S of the species", "atoms_like_it_with_itself": 1, "bond_lengths_ang": {"O": [1.86], "species S": [2.15]}, "height_over_the_clean_face's_outermost_heavy_atom_ang": -0.6, "binding_energy_eV": {"r²SCAN": 938.21, "HSE06": 938.28, "PBEsol": 938.18}, "shifts": [{"from": "the substrate's own line", "eV": {"r²SCAN": 0.82, "HSE06": 0.82, "PBEsol": 0.79}, "initial-state_part_in_r²SCAN_eV": 0.37, "final-state_part_in_r²SCAN_eV": 0.45}], "in_r²SCAN": {"bader_charge_without_and_with_the_hole_e": [0.45, 1.0], "correction_for_the_hole's_images_already_included_eV": 2.26}}], "agreement_of_the_functionals": {"shifts_whose_sign_they_agree_on": 4, "shifts_whose_sign_they_disagree_on": 0, "their_mean_span": "0.16 eV, or 31% of the shifts' mean size"}, "clean_face's_top_atoms'_binding_energies_in_r²SCAN_eV": ["Cu bonded to 2 O, 0.7 Å deep: 937.66", "Cu bonded to O, 1.2 Å deep: 937.54"], "structure": {"about": "In Å, with z along the outward normal. The atoms with lines are numbered, and the rest of the species and the slab's nearest atoms follow.", "cell_ang": [[11.965, 0.0, 0.0], [-5.982, 10.362, 0.0], [0.0, 0.0, 23.0]], "atoms": ["S1 0.00 0.00 0.00", "C2 0.68 1.35 1.05", "C3 2.19 1.26 1.06", "Cu4 0.16 0.53 -2.08", "H 2.60 2.04 1.70", "H 2.54 0.29 1.42", "H 2.60 1.41 0.06", "H 0.26 1.19 2.05", "H 0.33 2.30 0.65", "H -1.32 0.24 0.19", "O 0.33 1.00 -3.87", "O 0.37 3.68 -1.30", "Cu 3.63 0.39 -2.23", "O -2.88 -1.13 -1.53", "Cu 1.86 2.97 -2.03", "Cu -1.35 -1.75 -2.27", "Cu -1.16 3.03 -2.01", "Cu -1.16 0.14 -4.59", "O 3.45 2.20 -2.57", "Cu -2.91 0.54 -2.24", "Cu 1.98 -1.80 -2.27", "Cu 1.81 0.14 -4.58", "O 0.30 -2.52 -2.57", "O 3.53 -1.27 -1.52", "Cu 0.33 2.70 -4.61", "O -2.77 2.35 -2.56"]}, "run_times": ["the ground state of a slab in VASP, in PBEsol and then r²SCAN and then HSE06, with its answer to a field (105 atoms): 3,015 s on 16 vCPUs (AMD EPYC).", "a core hole of a slab in VASP, in PBEsol and then r²SCAN and then HSE06, 4 runs (105 atoms): 2,013 to 2,426 s each on 16 vCPUs (AMD EPYC, Intel Xeon)."]}